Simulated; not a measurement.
{"material": "amorphous Zn₇₀Zr₂₂In₈ oxide", "family": "amorphous oxide semiconductors", "design": {"base": "Zn", "second": "Zr", "second_percent": 22, "third": "In", "third_percent": 8, "fourth": null, "fourth_percent": 0}, "nominal_atomic_percent": {"In": 3.54, "O": 55.75, "Zn": 30.97, "Zr": 9.73}, "method": "One cell of this glass, which learned potentials quenched from the melt and DFT then relaxed. One cell's values scatter about the glass's. Springs kept the hot anions from pairing. So fast a quench leaves more disorder than a real glass has, and the composition may really crystallise or unmix. VASP then calculated the cells in r²SCAN+rVV10 at one k-point, without spin. A learned potential proposes how the ions follow a strain or a field, and directions in which it slides are pinned. That can leave one cell's modulus a fifth too high. The moduli are Voigt's averages, an upper bound. Neighbours are counted within 1.32 times the cation's usual distance to its three nearest anions, and their means are over the cations. The mean bond length averages each kind of bond's median. The formation energy is from the elements' crystals and molecules, with no correction. The electrons' responses are plain r²SCAN's. The spectrum is of independent electrons on a finer mesh, with the empty bands raised by HSE06's shift. Tauc's line is fitted where α is 30,000 to 200,000 per cm, and no gap is given where it ends well below the cells' lowest transitions. The index is at 633 nm, from ε∞ in a finite field, with that spectrum's dispersion.", "check_against_measurements": {"summary": "Against measurements on dense films and bulk glasses of oxides and oxynitrides, this method's mean error, and its root-mean-square error in a change, were: density 1% low and 5% (45 cases); Young's modulus 18% low and 21% (29 cases); index 1% high and 3% (34 cases); dielectric constant κ 3% low and 37% (76 cases); Tauc gap 13% low and 23% (31 cases, and 1 with no value). Over amorphous materials of all sorts, they were 1% high and 2% for 50 bond lengths, and 1% high and 13% for 53 coordination numbers. No formation energy or thermal conductivity was compared.", "properties": {"density": {"bar": "met", "least_change_taken_as_resolved": "12%"}, "Young's modulus": {"bar": "missed, with an error in a change of 21% (23% among films), against a bar of 11% and 64% for predicting no change", "least_change_taken_as_resolved": "26%"}, "refractive index": {"bar": "missed, with an error in a change of 4.1% among films, against a bar of 3.5% and 19% for predicting no change", "least_change_taken_as_resolved": "7%"}, "dielectric constant κ": {"bar": "missed, with an error in a change of 37% (45% among films), against a bar of 15% and 90% for predicting no change", "least_change_taken_as_resolved": "57%"}, "mean bond length": {"bar": "missed, with an error in a change of 2.7% among films, against a bar of 2% and 22% for predicting no change", "least_change_taken_as_resolved": "4%"}, "mean coordination number": {"bar": "missed, with an error in a change of 13% (15% among films), against a bar of 10% and 69% for predicting no change", "least_change_taken_as_resolved": "17%"}}}, "atoms_in_the_cell": {"In": 4, "O": 55, "Zn": 31, "Zr": 9}, "density_g_per_cm3": 5.533, "youngs_modulus_gpa": 96.405, "mean_coordination": 4.614, "mean_bond_length_angstrom": 2.025, "formation_energy_ev_per_atom": -2.097, "bulk_modulus_gpa": 97.343, "shear_modulus_gpa": 36.108, "failures": [], "structure_from_the_learned_potential": {"cubic_cell_side_angstrom": 10.826, "positions_angstrom": {"In": [[8.172, 0.9, 4.259], [0.16, 6.314, 8.693], [4.079, 2.481, 1.814], [0.634, 3.963, 1.747]], "O": [[9.498, 5.623, 5.362], [8.055, 10.027, 8.679], [0.731, 1.957, 9.307], [3.899, 4.247, 5.53], [10.597, 5.691, 2.548], [2.885, 6.36, 2.958], [5.868, 0.948, 8.356], [2.419, 10.515, 8.991], [5.097, 4.084, 2.773], [10.681, 10.396, 6.861], [5.195, 9.74, 5.575], [9.162, 8.572, 5.025], [10.48, 2.196, 1.811], [3.985, 1.116, 6.297], [9.997, 7.874, 7.773], [1.447, 10.567, 1.303], [5.14, 8.57, 8.897], [6.218, 4.175, 9.994], [2.294, 9.266, 5.762], [1.85, 7.744, 8.426], [7.102, 10.222, 3.193], [8.603, 1.939, 9.886], [1.554, 5.752, 6.235], [2.537, 3.561, 0.899], [8.753, 2.956, 4.555], [6.282, 1.907, 4.624], [1.352, 0.423, 4.379], [9.424, 8.34, 1.474], [1.346, 4.609, 8.824], [9.573, 2.339, 7.197], [5.064, 6.545, 0.521], [9.735, 4.311, 0.195], [2.744, 8.482, 0.422], [0.128, 6.793, 10.728], [3.626, 2.85, 8.627], [7.9, 0.12, 6.247], [7.104, 7.568, 6.677], [10.609, 9.744, 10.057], [7.401, 2.035, 2.101], [4.27, 5.488, 7.92], [9.828, 10.6, 3.617], [3.887, 9.408, 3.213], [4.222, 7.181, 5.677], [6.889, 9.654, 0.273], [9.29, 4.882, 8.238], [4.657, 0.696, 1.004], [3.429, 1.747, 3.676], [7.091, 3.046, 7.396], [1.62, 2.652, 6.485], [7.827, 5.055, 2.198], [6.882, 4.861, 5.253], [6.776, 7.377, 3.397], [1.469, 4.07, 3.77], [0.886, 7.809, 4.225], [7.858, 6.728, 10.463]], "Zn": [[3.433, 4.759, 3.729], [6.295, 7.85, 10.492], [5.783, 8.937, 3.877], [0.467, 1.397, 7.366], [7.869, 4.975, 9.555], [4.938, 5.555, 9.663], [2.167, 3.149, 9.913], [3.33, 10.126, 1.427], [10.151, 3.329, 9.291], [2.629, 7.374, 6.758], [8.797, 9.434, 10.573], [5.311, 8.312, 6.923], [5.965, 0.578, 6.26], [3.239, 8.766, 9.387], [4.607, 2.584, 5.09], [3.349, 6.966, 1.294], [3.015, 7.842, 4.161], [5.281, 5.564, 6.162], [5.588, 2.936, 8.706], [1.658, 2.362, 4.59], [7.812, 6.72, 4.947], [6.102, 10.234, 9.417], [8.81, 2.573, 0.874], [6.179, 6.076, 2.054], [6.487, 0.289, 1.587], [0.614, 9.302, 8.327], [1.039, 0.411, 10.367], [3.465, 0.967, 8.138], [0.694, 8.601, 0.565], [0.354, 0.629, 2.546], [8.599, 8.953, 3.072]], "Zr": [[8.071, 1.284, 8.127], [7.108, 3.618, 3.425], [0.432, 5.88, 4.475], [2.61, 4.259, 7.245], [8.585, 3.98, 6.369], [9.338, 6.301, 1.03], [3.375, 10.671, 4.818], [8.541, 8.915, 6.977], [0.236, 9.587, 5.02]]}}, "structure_relaxed_by_dft": {"cubic_cell_side_angstrom": 10.791, "positions_angstrom": {"In": [[8.147, 0.891, 4.246], [0.159, 6.298, 8.681], [4.103, 2.489, 1.796], [0.65, 3.983, 1.723]], "O": [[9.482, 5.607, 5.339], [8.013, 9.978, 8.661], [0.744, 1.956, 9.284], [3.896, 4.25, 5.518], [10.539, 5.668, 2.539], [2.808, 6.326, 2.955], [5.841, 0.941, 8.325], [2.401, 10.476, 8.958], [5.099, 4.106, 2.757], [10.625, 10.36, 6.85], [5.167, 9.71, 5.568], [9.111, 8.53, 5.008], [10.497, 2.199, 1.732], [3.967, 1.121, 6.272], [9.963, 7.842, 7.743], [1.449, 10.527, 1.314], [5.115, 8.544, 8.882], [6.2, 4.134, 9.996], [2.269, 9.23, 5.744], [1.845, 7.705, 8.402], [7.059, 10.192, 3.197], [8.585, 1.907, 9.847], [1.56, 5.747, 6.204], [2.565, 3.592, 0.901], [8.757, 2.943, 4.534], [6.268, 1.916, 4.606], [1.341, 0.431, 4.373], [9.399, 8.329, 1.466], [1.34, 4.595, 8.796], [9.564, 2.326, 7.172], [5.021, 6.502, 0.526], [9.643, 4.315, 0.163], [2.738, 8.451, 0.433], [0.152, 6.751, 10.72], [3.623, 2.849, 8.593], [7.878, 0.102, 6.222], [7.057, 7.5, 6.666], [10.572, 9.714, 10.033], [7.39, 2.026, 2.093], [4.257, 5.497, 7.9], [9.79, 10.563, 3.595], [3.879, 9.381, 3.201], [4.211, 7.157, 5.629], [6.853, 9.609, 0.287], [9.261, 4.871, 8.203], [4.644, 0.707, 0.957], [3.43, 1.744, 3.641], [7.075, 3.019, 7.365], [1.621, 2.651, 6.461], [7.807, 5.054, 2.192], [6.875, 4.844, 5.237], [6.761, 7.347, 3.366], [1.46, 4.064, 3.748], [0.865, 7.812, 4.165], [7.828, 6.72, 10.405]], "Zn": [[3.431, 4.744, 3.717], [6.25, 7.812, 10.46], [5.757, 8.89, 3.883], [0.493, 1.381, 7.348], [7.864, 4.924, 9.572], [4.908, 5.497, 9.649], [2.179, 3.154, 9.889], [3.332, 10.092, 1.412], [10.135, 3.319, 9.25], [2.624, 7.374, 6.726], [8.761, 9.397, 10.535], [5.273, 8.281, 6.914], [5.946, 0.577, 6.24], [3.222, 8.722, 9.365], [4.594, 2.588, 5.08], [3.292, 6.904, 1.282], [2.992, 7.827, 4.135], [5.293, 5.564, 6.154], [5.583, 2.918, 8.677], [1.643, 2.363, 4.564], [7.813, 6.698, 4.908], [6.061, 10.219, 9.416], [8.789, 2.553, 0.856], [6.116, 6.012, 2.058], [6.46, 0.285, 1.586], [0.623, 9.275, 8.307], [1.025, 0.422, 10.356], [3.476, 0.954, 8.121], [0.689, 8.581, 0.594], [0.353, 0.644, 2.543], [8.535, 8.907, 3.057]], "Zr": [[8.062, 1.265, 8.085], [7.115, 3.608, 3.426], [0.448, 5.876, 4.446], [2.614, 4.249, 7.22], [8.578, 3.979, 6.359], [9.285, 6.297, 1.033], [3.36, 10.647, 4.793], [8.483, 8.861, 6.97], [0.212, 9.562, 5.007]]}}, "run_times": ["melt and quench on the learned potential PET-MAD-S 1.6, 6 runs (97 to 104 atoms): 2,281 to 3,398 s each on 16 vCPUs (AMD EPYC, Intel Xeon).", "r²SCAN+rVV10 relaxation in VASP, 6 runs (97 to 104 atoms): 605 to 2,337 s each on 16 vCPUs (AMD EPYC, Intel Xeon).", "r²SCAN response to a field in VASP, 4 runs (97 to 104 atoms): 1,932 to 2,855 s each on 16 vCPUs (AMD EPYC, Intel Xeon).", "r²SCAN+rVV10 force constants in VASP, 4 runs (97 to 104 atoms): 1,393 to 5,738 s each on 16 vCPUs (AMD EPYC, Intel Xeon).", "r²SCAN+rVV10 elastic constants in VASP, 6 runs (97 to 104 atoms): 2,501 to 6,565 s each on 16 vCPUs (AMD EPYC, Intel Xeon).", "HSE06 levels in VASP, 4 runs (97 to 104 atoms): 241 to 476 s each on 16 vCPUs (AMD EPYC, Intel Xeon).", "r²SCAN optical spectrum in VASP, 4 runs (97 to 104 atoms): 1,373 to 2,415 s each on 16 vCPUs (AMD EPYC, Intel Xeon)."]}